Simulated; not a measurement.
{"formula": "GaAlCl4", "space_group": "Pnna", "property": "infrared spectrum", "method": {"name": "r²SCAN+rVV10, from the harmonic vibrations at Γ and the Born charges, with the response to a field in r²SCAN", "program": "dft", "known_error": "In our tests of r²SCAN on 200 measured infrared and Raman lines of 41 crystals, half of the frequencies were within 1.6% and nine in ten within 7%, soft ones worst, but no intensity was compared with a measurement."}, "notes": ["By symmetry, the optical modes are 8Ag + 9B1g + 10B2g + 9B3g, seen in Raman spectra alone; 8B1u + 9B2u + 8B3u, seen in infrared spectra alone; and 8Au, seen in neither.", "Only a few kinds of bond are examined in naming a mode's motion, so it may also stretch others.", "The lines are at their harmonic, transverse frequencies. Stability away from Γ wasn't calculated. Intensities are areas, averaged over directions and for a mole of the formula as it's written. A relative one has the largest as 100, and is null where symmetry forbids the line. Brackets give the direction of the field that is absorbed. Only the main shares of the kinetic energy are given.", "The remaining notes are on the crystal's structure and ground state.", "The gap of a halide in r²SCAN+rVV10 is typically 25 to 35% too narrow, by our tests."], "values": {"infrared_active_lines": 25, "strongest_line_cm-1": 476, "its_intensity_km_per_mol": 347, "total_intensity_km_per_mol": 1408, "highest_polar_longitudinal_frequency_cm-1": 530, "lines": [{"frequency_cm-1": 21, "symmetry": "B2g", "relative_intensity": null, "raman_active": true, "kinetic_energy": "Cl 57%, Ga 33%", "motion": "shifts AlCl₄ groups"}, {"frequency_cm-1": 30, "symmetry": "B2g", "relative_intensity": null, "raman_active": true, "kinetic_energy": "Ga 91%"}, {"frequency_cm-1": 38, "symmetry": "B2g", "relative_intensity": null, "raman_active": true, "kinetic_energy": "Ga 52%, Cl 44%"}, {"frequency_cm-1": 39, "symmetry": "B3g", "relative_intensity": null, "raman_active": true, "kinetic_energy": "Ga 52%, Cl 39%"}, {"frequency_cm-1": 39, "symmetry": "B2u (∥ b)", "relative_intensity": 16, "raman_active": false, "kinetic_energy": "Ga 49%, Cl 45%"}, {"frequency_cm-1": 41, "symmetry": "Ag", "relative_intensity": null, "raman_active": true, "kinetic_energy": "Ga 95%"}, {"frequency_cm-1": 46, "symmetry": "B1u (∥ c)", "relative_intensity": 19, "raman_active": false, "kinetic_energy": "Ga 75%, Cl 22%"}, {"frequency_cm-1": 56, "symmetry": "B3u (∥ a)", "relative_intensity": 25, "raman_active": false, "kinetic_energy": "Ga 52%, Cl 45%"}, {"frequency_cm-1": 56, "symmetry": "Au", "relative_intensity": null, "raman_active": false, "kinetic_energy": "Cl 58%, Ga 28%", "motion": "shifts AlCl₄ groups"}, {"frequency_cm-1": 57, "symmetry": "B2u (∥ b)", "relative_intensity": 0, "raman_active": false, "kinetic_energy": "Ga 73%, Cl 24%"}, {"frequency_cm-1": 58, "symmetry": "Au", "relative_intensity": null, "raman_active": false, "kinetic_energy": "Ga 70%, Cl 25%"}, {"frequency_cm-1": 58, "symmetry": "B3g", "relative_intensity": null, "raman_active": true, "kinetic_energy": "Cl 89%", "motion": "turns AlCl₄ groups"}, {"frequency_cm-1": 59, "symmetry": "B1g", "relative_intensity": null, "raman_active": true, "kinetic_energy": "Ga 89%"}, {"frequency_cm-1": 61, "symmetry": "B2u (∥ b)", "relative_intensity": 10, "raman_active": false, "kinetic_energy": "Cl 59%, Ga 41%"}, {"frequency_cm-1": 64, "symmetry": "Ag", "relative_intensity": null, "raman_active": true, "kinetic_energy": "Cl 96%", "motion": "turns AlCl₄ groups"}, {"frequency_cm-1": 66, "symmetry": "B2g", "relative_intensity": null, "raman_active": true, "kinetic_energy": "Cl 78%", "motion": "turns AlCl₄ groups"}, {"frequency_cm-1": 67, "symmetry": "B3u (∥ a)", "relative_intensity": 4, "raman_active": false, "kinetic_energy": "Cl 93%", "motion": "turns AlCl₄ groups"}, {"frequency_cm-1": 68, "symmetry": "B1u (∥ c)", "relative_intensity": 0, "raman_active": false, "kinetic_energy": "Ga 89%"}, {"frequency_cm-1": 73, "symmetry": "B1g", "relative_intensity": null, "raman_active": true, "kinetic_energy": "Cl 84%", "motion": "shifts AlCl₄ groups"}, {"frequency_cm-1": 73, "symmetry": "B2u (∥ b)", "relative_intensity": 2, "raman_active": false, "kinetic_energy": "Cl 85%", "motion": "shifts AlCl₄ groups"}, {"frequency_cm-1": 74, "symmetry": "B3u (∥ a)", "relative_intensity": 11, "raman_active": false, "kinetic_energy": "Cl 88%", "motion": "turns AlCl₄ groups"}, {"frequency_cm-1": 74, "symmetry": "B3g", "relative_intensity": null, "raman_active": true, "kinetic_energy": "Cl 67%, Ga 27%"}, {"frequency_cm-1": 75, "symmetry": "Ag", "relative_intensity": null, "raman_active": true, "kinetic_energy": "Cl 78%, Al 21%", "motion": "shifts AlCl₄ groups"}, {"frequency_cm-1": 78, "symmetry": "B1g", "relative_intensity": null, "raman_active": true, "kinetic_energy": "Ga 50%, Cl 47%"}, {"frequency_cm-1": 80, "symmetry": "B2u (∥ b)", "relative_intensity": 0, "raman_active": false, "kinetic_energy": "Cl 98%", "motion": "turns AlCl₄ groups"}, {"frequency_cm-1": 82, "symmetry": "B2g", "relative_intensity": null, "raman_active": true, "kinetic_energy": "Cl 91%", "motion": "turns AlCl₄ groups"}, {"frequency_cm-1": 86, "symmetry": "Au", "relative_intensity": null, "raman_active": false, "kinetic_energy": "Cl 98%", "motion": "turns AlCl₄ groups"}, {"frequency_cm-1": 87, "symmetry": "B3g", "relative_intensity": null, "raman_active": true, "kinetic_energy": "Cl 75%, Ga 16%", "motion": "shifts AlCl₄ groups"}, {"frequency_cm-1": 90, "symmetry": "B2g", "relative_intensity": null, "raman_active": true, "kinetic_energy": "Cl 89%"}, {"frequency_cm-1": 92, "symmetry": "B1g", "relative_intensity": null, "raman_active": true, "kinetic_energy": "Ga 49%, Cl 48%"}, {"frequency_cm-1": 94, "symmetry": "B1u (∥ c)", "relative_intensity": 0, "raman_active": false, "kinetic_energy": "Cl 95%", "motion": "turns AlCl₄ groups"}, {"frequency_cm-1": 96, "symmetry": "B3u (∥ a)", "relative_intensity": 0, "raman_active": false, "kinetic_energy": "Cl 81%, Al 16%", "motion": "shifts AlCl₄ groups"}, {"frequency_cm-1": 108, "symmetry": "B3g", "relative_intensity": null, "raman_active": true, "kinetic_energy": "Cl 93%", "motion": "turns AlCl₄ groups"}, {"frequency_cm-1": 115, "symmetry": "B1g", "relative_intensity": null, "raman_active": true, "kinetic_energy": "Cl 98%", "motion": "bends AlCl₄ groups"}, {"frequency_cm-1": 118, "symmetry": "B1u (∥ c)", "relative_intensity": 1, "raman_active": false, "kinetic_energy": "Cl 99%", "motion": "bends AlCl₄ groups"}, {"frequency_cm-1": 123, "symmetry": "Ag", "relative_intensity": null, "raman_active": true, "kinetic_energy": "Cl 100%", "motion": "bends AlCl₄ groups"}, {"frequency_cm-1": 126, "symmetry": "Au", "relative_intensity": null, "raman_active": false, "kinetic_energy": "Cl 99%", "motion": "bends AlCl₄ groups"}, {"frequency_cm-1": 136, "symmetry": "B1u (∥ c)", "relative_intensity": 2, "raman_active": false, "kinetic_energy": "Cl 99%", "motion": "bends AlCl₄ groups"}, {"frequency_cm-1": 139, "symmetry": "B1g", "relative_intensity": null, "raman_active": true, "kinetic_energy": "Cl 96%", "motion": "bends AlCl₄ groups"}, {"frequency_cm-1": 141, "symmetry": "Ag", "relative_intensity": null, "raman_active": true, "kinetic_energy": "Cl 100%", "motion": "bends AlCl₄ groups"}, {"frequency_cm-1": 152, "symmetry": "B2u (∥ b)", "relative_intensity": 5, "raman_active": false, "kinetic_energy": "Cl 81%, Al 18%", "motion": "bends AlCl₄ groups"}, {"frequency_cm-1": 160, "symmetry": "Au", "relative_intensity": null, "raman_active": false, "kinetic_energy": "Cl 97%", "motion": "bends AlCl₄ groups"}, {"frequency_cm-1": 163, "symmetry": "B2g", "relative_intensity": null, "raman_active": true, "kinetic_energy": "Cl 80%, Al 20%", "motion": "bends AlCl₄ groups"}, {"frequency_cm-1": 165, "symmetry": "B3u (∥ a)", "relative_intensity": 3, "raman_active": false, "kinetic_energy": "Cl 83%, Al 17%", "motion": "bends AlCl₄ groups"}, {"frequency_cm-1": 170, "symmetry": "B1u (∥ c)", "relative_intensity": 8, "raman_active": false, "kinetic_energy": "Cl 84%", "motion": "bends AlCl₄ groups"}, {"frequency_cm-1": 174, "symmetry": "Au", "relative_intensity": null, "raman_active": false, "kinetic_energy": "Cl 88%", "motion": "bends AlCl₄ groups"}, {"frequency_cm-1": 175, "symmetry": "Ag", "relative_intensity": null, "raman_active": true, "kinetic_energy": "Cl 87%", "motion": "bends AlCl₄ groups"}, {"frequency_cm-1": 176, "symmetry": "B3g", "relative_intensity": null, "raman_active": true, "kinetic_energy": "Cl 87%", "motion": "bends AlCl₄ groups"}, {"frequency_cm-1": 177, "symmetry": "B1g", "relative_intensity": null, "raman_active": true, "kinetic_energy": "Cl 85%", "motion": "bends AlCl₄ groups"}, {"frequency_cm-1": 185, "symmetry": "B2g", "relative_intensity": null, "raman_active": true, "kinetic_energy": "Cl 84%, Al 15%", "motion": "bends AlCl₄ groups"}, {"frequency_cm-1": 185, "symmetry": "B2u (∥ b)", "relative_intensity": 6, "raman_active": false, "kinetic_energy": "Cl 80%, Al 18%", "motion": "bends AlCl₄ groups"}, {"frequency_cm-1": 190, "symmetry": "B3u (∥ a)", "relative_intensity": 6, "raman_active": false, "kinetic_energy": "Cl 86%", "motion": "bends AlCl₄ groups"}, {"frequency_cm-1": 200, "symmetry": "B3g", "relative_intensity": null, "raman_active": true, "kinetic_energy": "Cl 84%", "motion": "bends AlCl₄ groups"}, {"frequency_cm-1": 343, "symmetry": "Au", "relative_intensity": null, "raman_active": false, "kinetic_energy": "Cl 100%", "motion": "stretches Al–Cl symmetrically"}, {"frequency_cm-1": 344, "symmetry": "B1g", "relative_intensity": null, "raman_active": true, "kinetic_energy": "Cl 100%", "motion": "stretches Al–Cl symmetrically"}, {"frequency_cm-1": 345, "symmetry": "B1u (∥ c)", "relative_intensity": 0, "raman_active": false, "kinetic_energy": "Cl 100%", "motion": "stretches Al–Cl symmetrically"}, {"frequency_cm-1": 346, "symmetry": "Ag", "relative_intensity": null, "raman_active": true, "kinetic_energy": "Cl 100%", "motion": "stretches Al–Cl symmetrically"}, {"frequency_cm-1": 462, "symmetry": "B2u (∥ b)", "relative_intensity": 53, "raman_active": false, "kinetic_energy": "Al 65%, Cl 35%", "motion": "stretches Al–Cl antisymmetrically"}, {"frequency_cm-1": 463, "symmetry": "B2g", "relative_intensity": null, "raman_active": true, "kinetic_energy": "Al 62%, Cl 38%", "motion": "stretches Al–Cl antisymmetrically"}, {"frequency_cm-1": 467, "symmetry": "B3g", "relative_intensity": null, "raman_active": true, "kinetic_energy": "Al 65%, Cl 35%", "motion": "stretches Al–Cl antisymmetrically"}, {"frequency_cm-1": 475, "symmetry": "B1u (∥ c)", "relative_intensity": 74, "raman_active": false, "kinetic_energy": "Al 66%, Cl 34%", "motion": "stretches Al–Cl antisymmetrically"}, {"frequency_cm-1": 475, "symmetry": "Ag", "relative_intensity": null, "raman_active": true, "kinetic_energy": "Al 65%, Cl 35%", "motion": "stretches Al–Cl antisymmetrically"}, {"frequency_cm-1": 476, "symmetry": "B3u (∥ a)", "relative_intensity": 100, "raman_active": false, "kinetic_energy": "Al 66%, Cl 34%", "motion": "stretches Al–Cl antisymmetrically"}, {"frequency_cm-1": 477, "symmetry": "Au", "relative_intensity": null, "raman_active": false, "kinetic_energy": "Al 64%, Cl 36%", "motion": "stretches Al–Cl antisymmetrically"}, {"frequency_cm-1": 491, "symmetry": "B1g", "relative_intensity": null, "raman_active": true, "kinetic_energy": "Al 67%, Cl 32%", "motion": "stretches Al–Cl antisymmetrically"}, {"frequency_cm-1": 492, "symmetry": "B2u (∥ b)", "relative_intensity": 36, "raman_active": false, "kinetic_energy": "Al 67%, Cl 32%", "motion": "stretches Al–Cl antisymmetrically"}, {"frequency_cm-1": 495, "symmetry": "B2g", "relative_intensity": null, "raman_active": true, "kinetic_energy": "Al 69%, Cl 31%", "motion": "stretches Al–Cl antisymmetrically"}, {"frequency_cm-1": 503, "symmetry": "B3g", "relative_intensity": null, "raman_active": true, "kinetic_energy": "Al 69%, Cl 30%", "motion": "stretches Al–Cl antisymmetrically"}, {"frequency_cm-1": 509, "symmetry": "B3u (∥ a)", "relative_intensity": 21, "raman_active": false, "kinetic_energy": "Al 68%, Cl 32%", "motion": "stretches Al–Cl antisymmetrically"}]}, "structure": {"cell": {"a": 7.114, "b": 9.401, "c": 9.388}, "sites": [["Ga", "4d", 0.1673, 0.25, 0.25], ["Al", "4c", 0.25, 0, 0.6826], ["Cl", "8e", 0.0093, 0.0443, 0.8138], ["Cl", "8e", 0.1685, 0.6786, 0.9466]], "relaxed_in": "r²SCAN+rVV10", "starting_structure": "a calculated one from the Materials Project"}, "ground_state": {"method": "r²SCAN+rVV10", "program": "dft", "energy_above_hull_meV_per_atom": 30, "magnetic_order": "none"}, "notes_on_the_results": {"notes": ["The Born charges, as means over directions and each element's atoms, are 2.04 for Ga, 2.56 for Al and −1.15 for Cl. A line's dipole needn't follow from the mean Born charges, since their principal values run from −1.76 to −0.54 for Cl.", "The remaining notes are on the crystal's structure and ground state.", "The crystal's relaxation began in space group P2_1/c with 24 atoms in the primitive cell, and ended within 0.03 Å of the higher symmetry of space group Pnna."]}, "run_times": {"this_property": ["r²SCAN+rVV10 finite-difference Γ-point phonons with their ground state (24 atoms, 16 k-points): 2.3 min on 16 vCPUs (AMD EPYC).", "r²SCAN DFPT permittivity and Born charges with their ground state (24 atoms, 16 k-points, further k-points of its own for the field's response): 21 s on 16 vCPUs (AMD EPYC).", "Together these used 42 vCPU-minutes."]}}